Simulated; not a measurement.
{"material": "K(110) on TaC(001) (rock salt structure)", "family": "metal films on conducting carbides and nitrides", "design": {"metal": "K(110)", "substrate": "TaC(001)"}, "interface": "K(110) on TaC(001) (rock salt structure)", "metal_structure": "bcc", "model": "A clean film on a clean face, at 0 K. It is strained to a common cell with at least six of its atoms to a layer, and never to a smaller one or a multiple of that, even where the two lattices match, so it usually meets the face at many different sites. The work of adhesion is the work to part them, or twice the metal's surface energy if that is less. The contact angle follows from it by the Young–Dupré equation.", "method": "r²SCAN+rVV10 with PAW at 450 eV, in the DFT code. The learned potential PET-MAD searched for the face's reconstruction and the film's placing, and DFT relaxed the lowest that it found, with the ceramic's lower half held and the film's outer layers rigid. There is no dipole correction. Each material's crystal and surface energy, and an insulator's band edges, were calculated once beforehand, and aren't among this design's timed runs.", "check_against_measurements": {"summary": "The work of adhesion was compared with published wetting, mostly read at second hand (Samsonov 1980, Xiao 1996, Nicholas 1998, Frage 2002, and others). Nearly all is of liquid drops, whose works were divided by 0.78, the median ratio of the liquids' measured tensions to the calculated surface energies. Only six pairs on these crystals were scored, too few for a verdict. Changes between Ag, Cu, Co and Ni on TiN were 0.89 J/m² off, against 1.68 for predicting none. The one change of substrate was 2.7 J/m² off, against a single doubtful angle for Co on ZrN, so the least change is supported only for a change of metal. On TiN and TiC, Ag, Cu, Co and Sn came out 0.5 to 1.2 J/m² too high. Pairs that reacted in the laboratory or were disputed were left out, though some are allowed here, such as Co on TiC. The angle was not scored, and the height is unchecked. Those six are all on the rock salt structure. Two that were found later, Cu on Mo₂C and Ag on Ti₂SnC, were missed by 0.1 and 0.2 J/m². The second was calculated to wet fully, so its value is just twice silver's surface energy. The other structures are unchecked, as are films of Sb, Bi and compounds.", "properties": {"work of adhesion": {"bar": "missed, with an error in a change of 1.30 J/m² where at most 0.45 was allowed, on 4 independent changes where 8 were needed", "least_change_taken_as_resolved": "1.5 J/m²"}}}, "caution": "Some of these results are doubtful; see the notes after them.", "work_of_adhesion_J_per_m2": 0.26, "work_to_part_J_per_m2": 0.65, "work_to_part_before_sides_relax_J_per_m2": 0.68, "work_to_part_by_PET_MAD_J_per_m2": 0.49, "given_back_as_sides_relax_J_per_m2": {"film": 0.01, "ceramic": 0.01}, "contact_angle_degrees": 0, "metal_surface_energy_J_per_m2": 0.13, "ceramic_surface_energy_mean_of_both_faces_J_per_m2": 2.14, "first_layer_above_highest_ceramic_atom_angstrom": 2.95, "first_layer_to_nearest_ceramic_atom": {"K–C": {"least_angstrom": 3.03, "mean_angstrom": 3.14, "film_atoms": 6, "film_atoms_near_the_least": 5, "near_means_within_angstrom": 0.35}, "K–Ta": {"least_angstrom": 3.34, "mean_angstrom": 3.52, "film_atoms": 6, "film_atoms_near_the_least": 6, "near_means_within_angstrom": 0.35}}, "in_the_top_angstrom_of_a_cell_of_the_bare_face": "1 C and 1 Ta", "area_angstrom2": 119.0, "film_principal_strains": [0.029, -0.0298], "angle_as_laid_between_film_shortest_in_plane_bond_and_face_shortest_repeat_degrees": 0.0, "k_mesh": [3, 2, 1], "structure_relaxed_by_PET_MAD": {"cell_angstrom": [[9.449, 0.0, 0.0], [0.0, 12.599, 0.0], [0.0, 0.0, 32.214]], "elements": ["C", "C", "C", "C", "C", "C", "C", "C", "C", "C", "C", "C", "Ta", "Ta", "Ta", "Ta", "Ta", "Ta", "Ta", "Ta", "Ta", "Ta", "Ta", "Ta", "C", "C", "C", "C", "C", "C", "C", "C", "C", "C", "C", "C", "Ta", "Ta", "Ta", "Ta", "Ta", "Ta", "Ta", "Ta", "Ta", "Ta", "Ta", "Ta", "C", "C", "C", "C", "C", "C", "C", "C", "C", "C", "C", "C", "Ta", "Ta", "Ta", "Ta", "Ta", "Ta", "Ta", "Ta", "Ta", "Ta", "Ta", "Ta", "C", "C", "C", "C", "C", "C", "C", "C", "C", "C", "C", "C", "Ta", "Ta", "Ta", "Ta", "Ta", "Ta", "Ta", "Ta", "Ta", "Ta", "Ta", "Ta", "K", "K", "K", "K", "K", "K", "K", "K", "K", "K", "K", "K", "K", "K", "K", "K", "K", "K", "K", "K", "K", "K", "K", "K"], "positions_angstrom": [[1.574, 1.574, 5.5], [1.574, 4.724, 5.5], [1.574, 7.873, 5.5], [1.574, 11.023, 5.5], [4.723, 1.574, 5.5], [4.723, 4.724, 5.5], [4.723, 7.873, 5.5], [4.723, 11.023, 5.5], [7.873, 1.574, 5.5], [7.873, 4.724, 5.5], [7.873, 7.873, 5.5], [7.873, 11.023, 5.5], [9.448, 12.598, 5.703], [9.448, 3.149, 5.703], [9.448, 6.298, 5.703], [9.448, 9.448, 5.703], [3.149, 12.598, 5.703], [3.149, 3.149, 5.703], [3.149, 6.298, 5.703], [3.149, 9.448, 5.703], [6.298, 12.598, 5.703], [6.298, 3.149, 5.703], [6.298, 6.298, 5.703], [6.298, 9.448, 5.703], [0.0, 0.0, 7.799], [0.0, 3.15, 7.799], [0.0, 6.299, 7.799], [0.0, 9.449, 7.799], [3.15, 0.0, 7.799], [3.15, 3.15, 7.799], [3.15, 6.299, 7.799], [3.15, 9.449, 7.799], [6.299, 0.0, 7.799], [6.299, 3.15, 7.799], [6.299, 6.299, 7.799], [6.299, 9.449, 7.799], [1.575, 1.575, 7.799], [1.575, 4.724, 7.799], [1.575, 7.874, 7.799], [1.575, 11.024, 7.799], [4.724, 1.575, 7.799], [4.724, 4.724, 7.799], [4.724, 7.874, 7.799], [4.724, 11.024, 7.799], [7.874, 1.575, 7.799], [7.874, 4.724, 7.799], [7.874, 7.874, 7.799], [7.874, 11.024, 7.799], [1.575, 1.577, 10.044], [1.579, 4.727, 10.049], [1.579, 7.875, 10.05], [1.577, 11.024, 10.046], [4.728, 1.579, 10.048], [4.725, 4.725, 10.053], [4.724, 7.875, 10.048], [4.727, 11.025, 10.046], [7.877, 1.576, 10.028], [7.875, 4.729, 10.055], [7.875, 7.874, 10.054], [7.875, 11.023, 10.026], [0.01, -0.001, 9.962], [-0.0, 3.162, 9.974], [0.001, 6.301, 9.992], [0.002, 9.442, 9.975], [3.153, 0.003, 9.973], [3.152, 3.149, 9.988], [3.153, 6.301, 9.977], [3.152, 9.455, 9.986], [6.292, 0.003, 9.964], [6.303, 3.16, 9.983], [6.3, 6.301, 9.992], [6.3, 9.443, 9.975], [9.443, 12.598, 12.33], [9.447, 3.15, 12.37], [9.455, 6.302, 12.381], [9.446, 9.453, 12.371], [3.149, 12.601, 12.378], [3.148, 3.146, 12.374], [3.151, 6.301, 12.37], [3.151, 9.456, 12.378], [6.306, 12.6, 12.336], [6.303, 3.148, 12.381], [6.294, 6.303, 12.381], [6.302, 9.454, 12.368], [1.56, 1.566, 12.099], [1.582, 4.72, 12.108], [1.584, 7.883, 12.109], [1.564, 11.03, 12.104], [4.738, 1.568, 12.107], [4.722, 4.718, 12.114], [4.72, 7.884, 12.107], [4.741, 11.031, 12.104], [7.882, 1.557, 12.073], [7.877, 4.724, 12.122], [7.875, 7.88, 12.12], [7.875, 11.032, 12.07], [2.992, 2.396, 15.247], [7.587, 2.477, 15.244], [5.547, 6.388, 15.275], [3.187, 10.314, 15.296], [0.664, 6.338, 15.272], [7.925, 10.433, 15.352], [0.496, 0.497, 18.968], [5.195, 0.464, 18.942], [3.27, 4.69, 19.192], [1.361, 8.807, 19.224], [7.997, 4.679, 19.223], [6.088, 8.804, 19.224], [1.935, 2.356, 22.966], [6.66, 2.356, 22.966], [5.085, 6.555, 22.966], [3.51, 10.755, 22.966], [0.36, 6.555, 22.966], [8.234, 10.755, 22.966], [0.36, 0.256, 26.714], [5.085, 0.256, 26.714], [3.51, 4.455, 26.714], [1.935, 8.655, 26.714], [8.234, 4.455, 26.714], [6.66, 8.655, 26.714]]}, "structure_relaxed_by_DFT": {"cell_angstrom": [[9.449, 0.0, 0.0], [0.0, 12.599, 0.0], [0.0, 0.0, 32.214]], "elements": ["C", "C", "C", "C", "C", "C", "C", "C", "C", "C", "C", "C", "Ta", "Ta", "Ta", "Ta", "Ta", "Ta", "Ta", "Ta", "Ta", "Ta", "Ta", "Ta", "C", "C", "C", "C", "C", "C", "C", "C", "C", "C", "C", "C", "Ta", "Ta", "Ta", "Ta", "Ta", "Ta", "Ta", "Ta", "Ta", "Ta", "Ta", "Ta", "C", "C", "C", "C", "C", "C", "C", "C", "C", "C", "C", "C", "Ta", "Ta", "Ta", "Ta", "Ta", "Ta", "Ta", "Ta", "Ta", "Ta", "Ta", "Ta", "C", "C", "C", "C", "C", "C", "C", "C", "C", "C", "C", "C", "Ta", "Ta", "Ta", "Ta", "Ta", "Ta", "Ta", "Ta", "Ta", "Ta", "Ta", "Ta", "K", "K", "K", "K", "K", "K", "K", "K", "K", "K", "K", "K", "K", "K", "K", "K", "K", "K", "K", "K", "K", "K", "K", "K"], "positions_angstrom": [[1.574, 1.574, 5.5], [1.574, 4.724, 5.5], [1.574, 7.873, 5.5], [1.574, 11.023, 5.5], [4.723, 1.574, 5.5], [4.723, 4.724, 5.5], [4.723, 7.873, 5.5], [4.723, 11.023, 5.5], [7.873, 1.574, 5.5], [7.873, 4.724, 5.5], [7.873, 7.873, 5.5], [7.873, 11.023, 5.5], [9.448, 12.598, 5.703], [9.448, 3.149, 5.703], [9.448, 6.298, 5.703], [9.448, 9.448, 5.703], [3.149, 12.598, 5.703], [3.149, 3.149, 5.703], [3.149, 6.298, 5.703], [3.149, 9.448, 5.703], [6.298, 12.598, 5.703], [6.298, 3.149, 5.703], [6.298, 6.298, 5.703], [6.298, 9.448, 5.703], [0.0, 0.0, 7.799], [0.0, 3.15, 7.799], [0.0, 6.299, 7.799], [0.0, 9.449, 7.799], [3.15, 0.0, 7.799], [3.15, 3.15, 7.799], [3.15, 6.299, 7.799], [3.15, 9.449, 7.799], [6.299, 0.0, 7.799], [6.299, 3.15, 7.799], [6.299, 6.299, 7.799], [6.299, 9.449, 7.799], [1.575, 1.575, 7.799], [1.575, 4.724, 7.799], [1.575, 7.874, 7.799], [1.575, 11.024, 7.799], [4.724, 1.575, 7.799], [4.724, 4.724, 7.799], [4.724, 7.874, 7.799], [4.724, 11.024, 7.799], [7.874, 1.575, 7.799], [7.874, 4.724, 7.799], [7.874, 7.874, 7.799], [7.874, 11.024, 7.799], [1.574, 1.575, 10.058], [1.581, 4.723, 10.074], [1.579, 7.872, 10.075], [1.58, 11.022, 10.063], [4.73, 1.576, 10.069], [4.726, 4.722, 10.077], [4.727, 7.873, 10.07], [4.728, 11.022, 10.061], [7.879, 1.572, 10.04], [7.877, 4.727, 10.082], [7.877, 7.872, 10.082], [7.876, 11.023, 10.037], [0.013, -0.006, 9.928], [-0.001, 3.16, 9.942], [0.002, 6.298, 9.957], [0.004, 9.441, 9.943], [3.155, 0.001, 9.94], [3.154, 3.143, 9.953], [3.154, 6.298, 9.946], [3.152, 9.451, 9.95], [6.291, 0.001, 9.929], [6.305, 3.155, 9.951], [6.302, 6.296, 9.957], [6.303, 9.441, 9.941], [9.445, 12.595, 12.286], [9.45, 3.139, 12.335], [9.458, 6.299, 12.323], [9.448, 9.457, 12.336], [3.152, 12.597, 12.346], [3.15, 3.139, 12.316], [3.153, 6.298, 12.347], [3.154, 9.458, 12.32], [6.312, 12.597, 12.295], [6.307, 3.139, 12.34], [6.295, 6.3, 12.326], [6.305, 9.457, 12.331], [1.563, 1.562, 12.102], [1.58, 4.715, 12.125], [1.582, 7.884, 12.127], [1.566, 11.031, 12.111], [4.738, 1.564, 12.119], [4.723, 4.714, 12.131], [4.724, 7.885, 12.12], [4.742, 11.032, 12.106], [7.884, 1.56, 12.073], [7.878, 4.721, 12.14], [7.876, 7.88, 12.139], [7.875, 11.033, 12.068], [2.909, 2.441, 15.265], [7.434, 2.471, 15.281], [5.552, 6.383, 15.298], [3.25, 10.321, 15.287], [0.577, 6.31, 15.303], [8.035, 10.316, 15.328], [0.425, 0.467, 19.013], [5.154, 0.444, 19.028], [3.319, 4.662, 19.194], [1.47, 8.786, 19.208], [8.031, 4.649, 19.23], [6.206, 8.787, 19.225], [1.925, 2.36, 22.931], [6.649, 2.36, 22.931], [5.074, 6.559, 22.931], [3.5, 10.759, 22.931], [0.35, 6.559, 22.931], [8.224, 10.759, 22.931], [0.35, 0.26, 26.68], [5.074, 0.26, 26.68], [3.5, 4.46, 26.68], [1.925, 8.659, 26.68], [8.224, 4.46, 26.68], [6.649, 8.659, 26.68]]}, "work_of_adhesion_is_capped": "The calculated work to part is larger than the metal's own work of cohesion, so the work of adhesion is the latter. The work to part is the interface's, and a margin of under about 0.1 J/m² doesn't settle which would break first.", "notes_on_the_results": {"warnings": ["The first layer's atoms have moved sideways against one another by 0.5 Å in rms, so that layer has turned or rearranged under the rest of the film, and the results are for that structure. In PET-MAD this placing takes 0.49 J/m² to part, against a median of 0.48 for all 16."]}, "run_times": ["search of a film's placings with PET-MAD (120 atoms): 50 s on 16 vCPUs (Intel Xeon).", "r²SCAN+rVV10 relaxation of a slab, 5 runs (24 to 120 atoms): 17 to 515 s each on 16 vCPUs (AMD EPYC, Intel Xeon)."]}